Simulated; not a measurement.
{"formula": "Hg2SeS", "space_group": "I-42d", "property": "electric field gradients and quadrupole couplings", "method": {"name": "r²SCAN+rVV10", "program": "dft", "known_error": "These runs use's own PAW data, which differ from the ground state's."}, "notes": ["The gradients are for atoms at rest. Vzz is the tensor's principal value of largest size. A coupling is the size of eQVzz/h, for the isotope's tabulated quadrupole moment Q (Stone, IAEA, INDC(NDS)-0833, 2021).", "Spin–orbit coupling is left out, which can move the gradients at and beside Hg. In our tests it moved some heavy elements' by next to nothing, and Bi's in Bi₂Se₃ by over half.", "We haven't compared a gradient at Hg with measurement, so the known error doesn't cover it."], "caution": "Some of these results are doubtful; see the notes after them.", "structure": {"cell": {"a": 6.021, "c": 12.019}, "sites": [["Hg", "8d", 0.2647, 0.25, 0.125], ["Se", "4a", 0, 0, 0], ["S", "4b", 0, 0, 0.5]], "relaxed_in": "r²SCAN+rVV10", "starting_structure": "a calculated one from the Alexandria database"}, "values": {"sites": {"Hg": {"Vzz_1e21_V_per_m2": -3.19, "asymmetry": 0.95, "Vzz_axis": "at 34° to its shortest bond (to S)", "isotope": "201Hg", "quadrupole_coupling_size_MHz": 29.8, "highest_NQR_line_MHz": 17.0}, "Se": {"Vzz_1e21_V_per_m2": -1.35, "asymmetry": 0.0}, "S": {"Vzz_1e21_V_per_m2": 0.6, "asymmetry": 0.0, "isotope": "33S", "quadrupole_coupling_size_MHz": 1.0, "highest_NQR_line_MHz": 0.501}}}, "ground_state": {"method": "r²SCAN+rVV10", "program": "dft", "energy_above_hull_meV_per_atom": 35, "magnetic_order": "none"}, "notes_on_the_results": {"notes": ["At Se and S, a coarser mesh of k-points may change the gradient by up to a quarter, or by 0.04 × 10²¹ V/m² where it is small.", "Where the asymmetry is near 1, Vzz's sign and axis say little.", "The remaining notes are on the crystal's structure and ground state.", "The ground state's bands, in r²SCAN+rVV10, touch or overlap only slightly, and that functional can close a real gap."]}, "run_times": {"this_property": ["r²SCAN+rVV10 single point with electric field gradients (8 atoms, 2,025 k-points): 3.4 min on 4 vCPUs (Intel Xeon).", "r²SCAN+rVV10 single point with electric field gradients on a coarser k-mesh as a check (8 atoms, 864 k-points): 34 s on 4 vCPUs (Intel Xeon).", "Together these used 16 vCPU-minutes."]}}